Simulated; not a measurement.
{"formula": "Zr3TaFe8", "space_group": "R3m", "property": "plasma frequency and Fermi velocity", "method": {"name": "r²SCAN", "program": "The DFT code and BoltzTraP2 26.3.1", "known_error": "In our tests on 28 metals, its plasma frequencies missed the measured ones by 13% in the median and were mostly too high, most of all in the magnets Fe and FeSn, at 1.7 and 2.6 times the measured."}, "notes": ["BoltzTraP2 interpolated the bands from 826 irreducible k-points. The sums over the Fermi surface are at 300 K, without spin–orbit coupling. The plasma frequency is Drude's, unscreened. All electrons are taken to have one mean free path λ, which isn't calculated. Correlations that make electrons heavier are left out.", "These are the figures of the magnetic order that is given, and can change much with that order.", "The remaining notes are on the crystal's structure and ground state.", "r²SCAN puts the magnetic metals Cr, Fe and Co too low in energy beside many of their compounds, so one that has been made can seem unstable, most of all where that element is among its competing phases.", "The magnetic orders were compared without spin–orbit coupling, which is strong on Ta, and can change which is lowest.", "r²SCAN can give a metal moments that are too large, or that the real one lacks, and can choose the wrong order."], "values": {"plasma_frequency_eV": 3.43, "rms_fermi_velocity_1e5_m_per_s": 3.27, "resistivity_times_mean_free_path_1e-16_ohm_m2": 14.4, "lowest_plasma_frequency_eV": 3.21, "highest_plasma_frequency_eV": 3.54, "resistivity_times_mean_free_path_along_best_axis_1e-16_ohm_m2": 13.5, "resistivity_times_mean_free_path_along_worst_axis_1e-16_ohm_m2": 16.4, "spin_polarisation_of_current_percent": 9}, "structure": {"cell": {"a": 4.974, "c": 24.385}, "sites": [["Zr", "3a", 0, 0, 0], ["Zr", "3a", 0, 0, 0.1258], ["Zr", "3a", 0, 0, 0.502], ["Ta", "3a", 0, 0, 0.6261], ["Fe", "3a", 0, 0, 0.3132], ["Fe", "3a", 0, 0, 0.8135], ["Fe", "9b", 0.1672, 0.8328, 0.3956], ["Fe", "9b", 0.1665, 0.8335, 0.8979]], "relaxed_in": "r²SCAN", "starting_structure": "a calculated one from the Materials Project"}, "ground_state": {"method": "r²SCAN", "program": "dft", "energy_above_hull_meV_per_atom": 16, "magnetic_order": "ferrimagnetic"}, "notes_on_the_results": {"notes": ["The plasma frequency is 3.54 eV in the ab plane and 3.21 along c, with a root mean square of 3.43.", "The resistivity times λ is 13.5 × 10⁻¹⁶ Ω m² in the ab plane and 16.4 along c, with a harmonic mean of 14.4.", "The mean plasma frequency is 2.53 eV for the majority spin and 2.32 eV for the minority spin, which add in squares. In these sums the two spins have 0.33 and 0.29 states per eV and atom, with root-mean-square velocities of 3.30 and 3.24 × 10⁵ m/s. With one relaxation time, the current's spin polarisation is 9%, in favour of the majority spin."]}, "run_times": {"this_property": ["r²SCAN single point with band energies, 10 runs (12 atoms, 500 k-points, spin-polarised): from 24 s (bands at 58 k-points) to 86 s (bands at 275 k-points) on 16 vCPUs (AMD EPYC), summing to 9.4 min.", "BoltzTraP2, band interpolation and Boltzmann transport, 4 runs (12 atoms, 16 bands): from 5 s (58 irreducible k-points) to 11 s (826 irreducible k-points) on 4 vCPUs (AMD EPYC), summing to 28 s.", "Together these used 2.6 vCPU-hours."]}}